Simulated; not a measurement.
{"formula": "C10H14MnN4O8", "space_group": "P-1", "property": "band gap and magnetic moments under pressure", "method": {"name": "r²SCAN+rVV10, from cells of slightly less and more volume with the shape and atoms relaxed, at 0 K", "program": "dft", "known_error": "In our tests of r²SCAN on nine mostly stiff crystals without moments, the gap's dE/d ln V was on average 1.0 eV from the measured one and its dE/dP 7 meV per GPa, though a soft crystal's error per GPa can be many times that, and those tests say nothing of a magnet's slopes."}, "notes": ["Its molecules, chains or layers are only weakly bound to one another, so the modulus, and any slope per GPa, is rough.", "The remaining notes are on the crystal's structure and ground state.", "Without a U, the gap in r²SCAN+rVV10 of a compound with moments on an open d shell can be several times too narrow.", "r²SCAN+rVV10 can choose the wrong magnetic order, or give one to a crystal that really has none."], "caution": "The crystal's structure or ground state is in some doubt; see the notes after the results.", "values": {"gap_slope_with_pressure_meV_per_GPa": -80.7, "gap_slope_with_log_volume_eV": 1.31, "least_direct_gap_slope_with_log_volume_eV": 1.22, "log_moment_slope_with_log_volume": -0.01, "hydrostatic_bulk_modulus_GPa": 16.2}, "structure": {"cell": {"a": 5.195, "b": 7.111, "c": 9.653, "alpha": 81.31, "beta": 91.03, "gamma": 73.63}, "sites": [["Mn", "1a", 0, 0, 0], ["C", "2i", 0.1079, 0.1717, 0.7178], ["C", "2i", 0.1625, 0.6894, 0.2584], ["C", "2i", 0.2906, 0.5173, 0.3516], ["C", "2i", 0.3604, 0.5271, 0.8061], ["C", "2i", 0.4634, 0.5953, 0.6825], ["O", "2i", 0.1812, 0.205, 0.0877], ["O", "2i", 0.2108, 0.2119, 0.6047], ["O", "2i", 0.2123, 0.0287, 0.8145], ["O", "2i", 0.2663, 0.0343, 0.3627], ["N", "2i", 0.2714, 0.7445, 0.1408], ["N", "2i", 0.4909, 0.3608, 0.8915], ["H", "2i", 0.1683, 0.6071, 0.8405], ["H", "2i", 0.1982, 0.4738, 0.446], ["H", "2i", 0.2312, 0.1, 0.4446], ["H", "2i", 0.2505, 0.1517, 0.1856], ["H", "2i", 0.319, 0.249, 0.034], ["H", "2i", 0.3513, 0.7327, 0.6167], ["H", "2i", 0.4534, 0.9499, 0.3769]], "relaxed_in": "r²SCAN+rVV10", "starting_structure": "a measured one from the Crystallography Open Database"}, "ground_state": {"method": "r²SCAN+rVV10", "program": "dft", "energy_above_hull_meV_per_atom": 215, "band_gap_eV": 0.88, "magnetic_order": "ferromagnetic", "kind_of_order_is_decided_in_this_method": false}, "notes_on_the_results": {"notes": ["With 2% less and more volume (steps of 0.02 in ln V), and the shape and atoms relaxed, in the same magnetic order, the pressure changes by +0.34 and −0.30 GPa, which is a bulk modulus of 16.2 GPa. Each 1% of volume changes a by 0.40%, b by 0.65% and c by −0.01%, and the angles too.", "The r²SCAN+rVV10 gap changes by −26 meV when squeezed and by +26 meV when stretched, so dE/d ln V is 1.31 eV and dE/dP is −80.7 meV per GPa.", "The least direct gap changes by −25 meV when squeezed and by +24 meV when stretched, so its dE/d ln V is 1.22 eV and its dE/dP is −75.5 meV per GPa.", "The integral of the spin density's size, which is 0.14 μB per atom, changes by +0.01% when squeezed and by −0.01% when stretched, so d ln m/d ln V is −0.01. The net moment doesn't change.", "The remaining notes are on the crystal's structure and ground state.", "Its volume ends 5% smaller than in the measured structure from which it began. The calculation leaves out thermal and zero-point expansion.", "The magnetic order is undecided, since the lowest states are too close to rank with confidence.", "The gap depends on the order: in r²SCAN+rVV10 and on the same k-points, another state, with opposed spins and no net moment, has a gap that is 0.07 eV wider."]}, "run_times": {"this_property": ["r²SCAN+rVV10 relaxation in a fixed cell, 9 runs (37 atoms, 120 k-points, spin-polarised): from 62 s (5 steps) to 4.3 min (10 steps) on 16 vCPUs, summing to 18 min.", "r²SCAN+rVV10 single point with band energies, 3 runs (37 atoms, 120 k-points, spin-polarised): from 43 s (bands at 38 k-points) to 83 s (bands at 84 k-points) on 16 vCPUs, summing to 3.1 min.", "Together these used 5.8 vCPU-hours."]}}